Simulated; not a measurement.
{"formula": "La2Fe2GeSi", "space_group": "P4mm", "property": "band gap", "method": {"name": "HSE06, without phonons or spin–orbit coupling", "program": "dft", "known_error": "In our tests HSE06 closed several narrow gaps, of up to 0.3 eV, and an optical one of 0.75 eV. A zero can also be false where the real crystal has a lower symmetry."}, "notes": ["The remaining notes are on the crystal's structure and ground state.", "r²SCAN puts the magnetic metals Cr, Fe and Co too low in energy beside many of their compounds, so one that has been made can seem unstable, most of all where that element is among its competing phases.", "r²SCAN can give a metal moments that are too large, or that the real one lacks, and can choose the wrong order."], "caution": "The crystal's structure or ground state is in some doubt; see the notes after the results.", "values": {"band_gap_eV": 0.0}, "structure": {"cell": {"a": 4.244, "c": 7.033}, "sites": [["La", "1a", 0, 0, 0], ["La", "1b", 0.5, 0.5, 0.3607], ["Fe", "2c", 0.5, 0, 0.6847], ["Ge", "1a", 0, 0, 0.4948], ["Si", "1b", 0.5, 0.5, 0.8571]], "relaxed_in": "r²SCAN", "starting_structure": "a calculated one from the Open Quantum Materials Database"}, "ground_state": {"method": "r²SCAN", "program": "dft", "energy_above_hull_meV_per_atom": 143, "band_gap_eV": 0.0, "magnetic_order": "antiferromagnetic"}, "notes_on_the_results": {"notes": ["The remaining notes are on the crystal's structure and ground state.", "In its magnetic order, a distortion strains the crystal by up to 0.8%, which is averaged out in the structure that is given."]}, "run_times": {"this_property": ["HSE06 single point with band energies (12 atoms, 64 k-points, bands at 9 k-points, spin-polarised): 86 s on 16 vCPUs (AMD EPYC).", "HSE06 single point (12 atoms, 64 k-points, spin-polarised): 11 min on 16 vCPUs (AMD EPYC).", "Together these used 3.2 vCPU-hours."]}}